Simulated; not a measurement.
{"material": "amorphous SiO₂/largely crystalline HfO₂ with an oxide layer of 75% Ba and 25% Ge", "family": "dipole layers between amorphous silica and largely crystalline hafnia", "design": {"dopant": "Ba", "codopant": "Ge", "share": 25}, "added_cations_1e14_per_cm2": {"Ba": 5.44, "Ge": 1.81}, "method": "Learned potentials made this structure. NEP89 quenched the two films, and PET-MAD relaxed them, and then, with every mass set to 25 u, melted the middle of the stack at 5000 K, held it at 3200 K for 4.5 ps, cooled it to 1400 K in 9 ps and then to 100 K, and relaxed it. r²SCAN at 500 eV (PAW, Γ point, dipole correction) then relaxed it for up to 12 steps, towards 0.12 eV/Å. Atoms tagged 0 stayed where the potentials put them, and those tagged 2 moved as one body. The undoped stacks' and crystalline oxides' values were calculated beforehand in the DFT code, with the same PAW files. A threshold shift is the vacuum step of a blank, which is the same stack with a layer of HfO₂, less this stack's.", "check_against_measurements": "This method missed its check: for six elements, differences between mean shifts were 0.32 V off, where 0.25 was allowed and predicting no change gives 0.44. That supports a large change's direction, and not its size. The other quantities are unchecked. No measured shift was compared for Ba. No measured shift was compared for Ge.", "limits": "There is no silicon channel, gate metal or fixed charge, and the layer was put at the interface by hand. The potentials have no explicit long-range electrostatics. PET-MAD's energies favour large dipoles more than r²SCAN's do, so it probably exaggerates differences between layers. The slab's free faces can set its gap. The melt's height is fixed by an assumed volume for each oxide, which the added thickness mostly repeats.", "note": "This is one small glass. Its step scatters from glass to glass by 0.6 to 1.2 V, depending on the layer, so only the mean of many is a prediction. A state's shares are as the DFT code divides it among the atoms, and another division would give other shares.", "zero_of_the_shifts": "The blank only adds HfO₂ to HfO₂, which should shift nothing, yet its vacuum step lies 0.26 ± 0.05 V from that of the stack with no layer, for an unknown cause. So the zero of these shifts is unsure by about that much, and those from the blank were mostly more negative than the measured ones.", "threshold_shift_of_all_cells_V": {"mean": -1.152, "standard_error": 0.093, "cells": 126, "mean_from_the_stack_with_no_layer": -0.889}, "r2SCAN": {"vacuum_step_hafnia_less_silica_eV": -1.138, "slab_gap_eV": 3.394, "highest_filled_state_shares": {"O": 0.95, "Si": 0.01, "Hf": 0.0, "Ba": 0.04, "Ge": 0.0}, "lowest_empty_state_shares": {"O": 0.41, "Si": 0.0, "Hf": 0.56, "Ba": 0.02, "Ge": 0.0}, "threshold_shift_V": -1.248, "largest_force_left_eV_per_angstrom": 0.106, "dopants": {"Ba": {"effective_coordination_number": 5.84, "oxygen_bond_angstrom": 2.731, "share_of_its_oxygens_on_Si": 0.63, "share_of_its_oxygens_on_Hf": 0.5}, "Ge": {"effective_coordination_number": 4.44, "oxygen_bond_angstrom": 1.803, "share_of_its_oxygens_on_Si": 0.44, "share_of_its_oxygens_on_Hf": 0.56}}, "Si_O_Si_bridges": 40, "oxygens_on_one_Si": 16, "O_O_bonds": 0}, "structure_from_the_learned_potentials": {"cell_angstrom": [10.5, 10.5, 30.0], "elements": "O Si Si Si O O O Si O O O Si Si O Si O Si Si Si O Si O O Si O O O Si Si O O O O O Si O O Si O O Si O O O O Si O O Si O O O O Si O Si O O O Si Si O O Si O O O O O O O O Hf O O Hf O O O O Hf O O Hf Hf O Hf O O O Hf O Hf O O O O O Hf O Hf O O O Hf O O Hf O O Hf Hf O O Hf O O O O Hf Hf O O O O Hf O Hf O O Hf O O O Hf O O O Hf O Hf O O Hf Ba Ba O O Ba Ge O O Ba O Ba O O O Ba O O Ge", "tags": "111000111110010001101110010110011100010110000011001010110000011100100001212122111212211222111112212121112212111121222211221111222212112222221121111111111111111111", "positions_angstrom": [[0.342, 3.071, 16.798], [4.002, 3.724, 11.714], [6.365, 7.369, 9.429], [1.159, 3.825, 6.213], [6.919, 7.622, 6.229], [6.469, 1.469, 6.45], [10.196, 4.269, 10.184], [9.109, 3.547, 11.148], [9.203, 8.65, 12.539], [7.647, 0.173, 11.528], [4.24, 10.352, 11.375], [8.874, 3.632, 6.538], [10.361, 4.846, 8.714], [3.278, 4.743, 12.788], [3.841, 4.795, 6.017], [1.033, 4.197, 7.8], [7.846, 0.888, 7.128], [8.242, 0.942, 10.246], [4.011, 9.142, 10.289], [4.77, 3.497, 5.618], [6.716, 5.268, 11.85], [9.837, 0.778, 10.275], [2.554, 0.079, 13.395], [8.081, 8.376, 7.113], [1.217, 0.791, 8.45], [8.221, 4.666, 11.89], [1.856, 8.238, 7.631], [2.914, 0.628, 11.952], [0.598, 0.016, 9.693], [8.982, 2.022, 6.832], [10.392, 9.069, 9.082], [6.678, 6.207, 10.527], [2.965, 8.088, 10.855], [5.632, 4.017, 11.912], [2.26, 1.358, 7.347], [3.602, 4.779, 7.616], [3.718, 9.927, 8.84], [0.002, 3.675, 13.605], [2.317, 4.683, 5.425], [8.052, 2.556, 10.467], [1.936, 3.211, 16.99], [7.567, 8.204, 8.672], [1.594, 2.268, 6.198], [10.159, 4.002, 5.587], [4.715, 6.122, 5.695], [6.066, 3.047, 6.501], [5.733, 6.861, 15.497], [5.498, 8.479, 10.181], [0.318, 7.854, 8.106], [0.245, 6.421, 8.88], [1.687, 0.161, 10.9], [8.157, 9.908, 6.571], [8.898, 0.373, 13.99], [4.162, 3.597, 8.558], [10.036, 2.87, 12.277], [8.188, 9.821, 12.941], [7.372, 3.883, 5.977], [3.384, 2.216, 8.159], [7.768, 0.681, 8.713], [3.17, 9.232, 7.464], [5.41, 7.195, 6.705], [3.857, 4.003, 10.102], [6.596, 6.123, 13.211], [6.622, 5.691, 14.83], [5.585, 6.609, 8.22], [2.811, 0.039, 6.571], [0.552, 5.215, 13.414], [9.612, 7.793, 6.985], [8.996, 4.578, 7.861], [4.389, 8.449, 6.773], [5.712, 3.369, 8.073], [3.443, 2.213, 11.957], [4.267, 0.038, 24.147], [5.346, 9.094, 17.202], [5.74, 0.039, 22.762], [3.314, 0.186, 20.463], [2.975, 8.796, 24.519], [8.26, 7.038, 22.567], [7.301, 7.43, 18.615], [7.166, 8.903, 20.765], [9.194, 4.285, 16.525], [8.263, 3.538, 22.569], [0.311, 5.829, 16.943], [4.268, 3.539, 24.149], [6.852, 5.292, 23.053], [9.89, 10.33, 19.855], [1.686, 7.518, 16.529], [5.735, 7.04, 22.76], [0.168, 1.788, 24.57], [0.168, 8.79, 24.572], [8.068, 0.164, 20.419], [1.805, 8.71, 20.858], [0.532, 5.624, 18.938], [2.819, 9.133, 16.148], [6.936, 5.225, 20.891], [3.014, 0.04, 22.561], [5.415, 8.788, 24.575], [4.796, 0.161, 19.074], [9.52, 3.538, 24.15], [2.321, 10.2, 18.731], [1.601, 5.293, 23.048], [2.707, 1.796, 16.921], [2.038, 3.944, 18.517], [4.316, 8.829, 20.741], [1.605, 1.791, 23.046], [0.484, 7.042, 22.757], [4.258, 4.795, 20.33], [6.855, 1.789, 23.055], [1.801, 1.706, 20.912], [4.251, 2.163, 20.547], [5.692, 8.702, 19.122], [8.21, 6.579, 20.067], [5.74, 3.54, 22.762], [6.077, 3.165, 18.557], [1.604, 8.791, 23.045], [0.489, 0.04, 22.756], [0.166, 5.29, 24.572], [5.413, 5.29, 24.575], [10.121, 7.286, 19.763], [2.699, 3.475, 20.461], [9.517, 7.04, 24.149], [8.266, 0.033, 22.569], [1.68, 5.364, 20.777], [0.246, 8.748, 17.114], [7.032, 1.835, 20.949], [3.916, 0.046, 17.227], [3.012, 3.541, 22.565], [9.522, 0.037, 24.149], [8.226, 5.292, 24.523], [8.228, 1.791, 24.524], [0.66, 9.055, 19.158], [2.972, 5.295, 24.519], [2.67, 4.334, 15.994], [7.448, 0.43, 18.502], [6.853, 8.789, 23.053], [3.008, 7.049, 22.563], [0.487, 3.542, 22.757], [2.976, 1.792, 24.518], [4.264, 7.041, 24.148], [5.416, 1.789, 24.575], [3.234, 7.109, 20.424], [2.025, 7.138, 18.554], [8.226, 8.789, 24.525], [5.842, 3.493, 20.474], [4.475, 8.387, 13.677], [4.846, 5.178, 17.301], [6.797, 9.433, 13.713], [8.01, 2.702, 16.826], [6.855, 2.017, 14.139], [2.206, 4.847, 14.259], [9.288, 3.572, 14.641], [4.63, 7.047, 19.043], [0.656, 7.4, 11.836], [6.017, 4.236, 15.06], [0.724, 0.596, 15.084], [5.535, 1.248, 16.494], [8.086, 5.782, 15.638], [2.326, 6.599, 14.768], [7.72, 8.529, 16.114], [9.11, 5.046, 18.924], [1.425, 3.084, 14.142], [6.737, 1.803, 17.64]]}, "structure_after_r2SCAN": {"cell_angstrom": [10.5, 10.5, 30.0], "elements": "O Si Si Si O O O Si O O O Si Si O Si O Si Si Si O Si O O Si O O O Si Si O O O O O Si O O Si O O Si O O O O Si O O Si O O O O Si O Si O O O Si Si O O Si O O O O O O O O Hf O O Hf O O O O Hf O O Hf Hf O Hf O O O Hf O Hf O O O O O Hf O Hf O O O Hf O O Hf O O Hf Hf O O Hf O O O O Hf Hf O O O O Hf O Hf O O Hf O O O Hf O O O Hf O Hf O O Hf Ba Ba O O Ba Ge O O Ba O Ba O O O Ba O O Ge", "tags": "111000111110010001101110010110011100010110000011001010110000011100100001212122111212211222111112212121112212111121222211221111222212112222221121111111111111111111", "positions_angstrom": [[0.26, 3.084, 16.594], [4.022, 3.732, 11.662], [6.367, 7.37, 9.417], [1.159, 3.825, 6.213], [6.919, 7.622, 6.229], [6.469, 1.469, 6.45], [10.218, 4.258, 10.177], [9.1, 3.528, 11.095], [9.18, 8.661, 12.442], [7.602, 0.197, 11.475], [4.235, 10.347, 11.359], [8.874, 3.632, 6.538], [10.361, 4.846, 8.714], [3.287, 4.766, 12.693], [3.841, 4.795, 6.017], [1.033, 4.197, 7.8], [7.846, 0.888, 7.128], [8.244, 0.955, 10.22], [4.008, 9.137, 10.279], [4.77, 3.497, 5.618], [6.738, 5.267, 11.777], [9.833, 0.775, 10.266], [2.586, 0.14, 13.391], [8.081, 8.376, 7.113], [1.217, 0.791, 8.45], [8.229, 4.642, 11.855], [1.856, 8.238, 7.631], [2.927, 0.65, 11.934], [0.6, 0.019, 9.696], [8.982, 2.022, 6.832], [10.392, 9.069, 9.082], [6.752, 6.186, 10.451], [2.937, 8.101, 10.82], [5.651, 4.02, 11.832], [2.26, 1.358, 7.347], [3.602, 4.779, 7.616], [3.718, 9.927, 8.84], [-0.044, 3.64, 13.474], [2.317, 4.683, 5.425], [8.037, 2.57, 10.386], [1.852, 3.259, 16.734], [7.567, 8.204, 8.672], [1.594, 2.268, 6.198], [10.159, 4.002, 5.587], [4.715, 6.122, 5.695], [6.066, 3.047, 6.501], [5.654, 6.836, 15.362], [5.484, 8.448, 10.192], [0.318, 7.854, 8.106], [0.245, 6.421, 8.88], [1.687, 0.184, 10.901], [8.157, 9.908, 6.571], [8.793, 0.333, 13.926], [4.162, 3.597, 8.558], [9.992, 2.767, 12.189], [8.127, 9.794, 12.842], [7.372, 3.883, 5.977], [3.384, 2.216, 8.159], [7.768, 0.681, 8.713], [3.17, 9.232, 7.464], [5.41, 7.195, 6.705], [3.84, 4.039, 10.072], [6.593, 6.162, 13.097], [6.58, 5.702, 14.7], [5.585, 6.609, 8.22], [2.811, 0.039, 6.571], [0.491, 5.166, 13.18], [9.612, 7.793, 6.985], [8.996, 4.578, 7.861], [4.389, 8.449, 6.773], [5.712, 3.369, 8.073], [3.485, 2.221, 11.9], [4.181, 0.058, 23.826], [5.25, 9.138, 16.866], [5.654, 0.059, 22.441], [3.209, 0.228, 20.14], [2.889, 8.816, 24.198], [8.174, 7.057, 22.246], [7.184, 7.441, 18.306], [7.095, 8.882, 20.448], [9.092, 4.279, 16.368], [8.177, 3.558, 22.248], [0.222, 5.836, 16.692], [4.181, 3.558, 23.828], [6.766, 5.311, 22.732], [9.784, 10.367, 19.529], [1.552, 7.526, 16.258], [5.649, 7.06, 22.438], [0.082, 1.808, 24.249], [0.082, 8.81, 24.251], [7.971, 0.169, 20.114], [1.704, 8.748, 20.548], [0.426, 5.662, 18.682], [2.702, 9.126, 15.908], [6.846, 5.252, 20.572], [2.928, 0.059, 22.24], [5.329, 8.807, 24.254], [4.674, 0.205, 18.739], [9.433, 3.558, 23.829], [2.191, 10.254, 18.42], [1.515, 5.313, 22.727], [2.652, 1.866, 16.649], [1.967, 4.0, 18.242], [4.222, 8.872, 20.411], [1.519, 1.81, 22.725], [0.397, 7.062, 22.436], [4.184, 4.807, 20.001], [6.769, 1.808, 22.734], [1.708, 1.738, 20.593], [4.165, 2.182, 20.255], [5.588, 8.734, 18.776], [8.091, 6.659, 19.792], [5.653, 3.56, 22.441], [5.988, 3.13, 18.269], [1.518, 8.811, 22.724], [0.402, 0.06, 22.435], [0.08, 5.31, 24.251], [5.327, 5.31, 24.254], [9.998, 7.334, 19.466], [2.622, 3.503, 20.157], [9.431, 7.059, 23.828], [8.179, 0.052, 22.248], [1.587, 5.386, 20.489], [0.11, 8.775, 16.819], [6.948, 1.841, 20.631], [3.812, 0.083, 16.909], [2.926, 3.561, 22.244], [9.436, 0.056, 23.827], [8.14, 5.311, 24.202], [8.142, 1.811, 24.203], [0.558, 9.091, 18.855], [2.886, 5.315, 24.198], [2.581, 4.42, 15.776], [7.299, 0.358, 18.211], [6.767, 8.809, 22.731], [2.922, 7.068, 22.242], [0.401, 3.561, 22.436], [2.89, 1.812, 24.197], [4.178, 7.061, 23.826], [5.33, 1.808, 24.254], [3.136, 7.158, 20.108], [1.898, 7.192, 18.285], [8.14, 8.808, 24.204], [5.766, 3.505, 20.17], [4.401, 8.364, 13.612], [4.746, 5.148, 17.088], [6.735, 9.365, 13.562], [7.963, 2.634, 16.61], [6.798, 2.039, 13.914], [2.122, 4.874, 14.058], [9.223, 3.59, 14.477], [4.506, 7.092, 18.709], [0.619, 7.383, 11.717], [6.0, 4.232, 14.896], [0.606, 0.601, 14.974], [5.444, 1.268, 16.178], [8.035, 5.808, 15.49], [2.185, 6.65, 14.487], [7.714, 8.566, 15.882], [9.016, 5.068, 18.651], [1.385, 3.083, 14.007], [6.639, 1.767, 17.352]]}, "run_times": ["melt and quench of 2 cells with the learned potential PET-MAD, 64 runs (162 atoms): 2,371 to 5,927 s each on 4 vCPUs (AMD EPYC, Intel Xeon).", "r²SCAN relaxation, 126 runs (162 atoms): 121 to 983 s each on 16 vCPUs (AMD EPYC, Intel Xeon).", "HSE06 single point, 4 runs (162 atoms): 377 to 1,024 s each on 16 vCPUs (AMD EPYC, Intel Xeon).", "r²SCAN relaxation (162 atoms): 635 s on 16 vCPUs (AMD EPYC)."]}